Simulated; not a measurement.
{"formula": "Ca3Au2Al3", "space_group": "Pnma", "property": "orbital make-up of the electronic states", "method": {"name": "r²SCAN, with Löwdin's projections of the states", "program": "our DFT code", "known_error": "In our tests on 61 crystals, our DFT code and VASP agreed within 0.05 eV on a centre and 1 point on a share nine times in ten, but another choice of orbitals often changes a share by 10 to 60% of itself, and typically moves a centre by 0.1 eV, or by 0.3 for an early metal's d and 0.7 for a metal's p."}, "notes": ["Our DFT code projects the states on free atoms' orbitals, made orthogonal by Löwdin's method, and our own script averages over energy, so counts and shares are approximate.", "A shell's centre is the mean energy of the middle 80% of its filled states, over all its element's atoms, and its marks are the means around their 10% and 90% points. Its count includes its share of the bonds, so a formally empty shell has one too.", "Energies are from the Fermi level, and states are counted down to −12 eV, or −17 for Al 3p. A shell may have gaps between its marks, so its centre is a mean and needn't be a level. Weight in a distant band can pull a mark far out, and the centre too.", "Densities of states are of both spins, and are converged to about 5%, except beside narrow peaks and in dips. Those at the Fermi level are averaged over about 0.1 eV, so beside a steep edge they take in its tail.", "The rest of the states lies in shells that aren't named, such as most elements' outer s, or in no orbital, as between the atoms. Most metals' empty p shells aren't projected on, so their neighbours' counts and shares take in part of that weight.", "The empty d shell of Ca is projected on for the shares, and not for the counts.", "The d shell of Ca is wide enough to take in part of the neighbours' states, so its weight at the Fermi level can be too high.", "These states are calculated without spin–orbit coupling, which would split Au 5d."], "structure": {"cell": {"a": 8.226, "b": 15.498, "c": 5.863}, "sites": [["Ca", "4c", 0.1878, 0.25, 0.1173], ["Ca", "8d", 0.0401, 0.1097, 0.6159], ["Au", "8d", 0.1063, 0.6056, 0.8836], ["Al", "4c", 0.3435, 0.25, 0.6038], ["Al", "8d", 0.1804, 0.0362, 0.1159]], "relaxed_in": "r²SCAN", "starting_structure": "a calculated one from the Alexandria database"}, "values": {"filled_shells": {"Au 5d": {"electrons_per_atom": 9.6, "centre_eV": -5.43, "lower_mark_eV": -6.2, "upper_mark_eV": -4.5}, "Al 3p": {"electrons_per_atom": 2.8, "centre_eV": -2.27, "lower_mark_eV": -6.0, "upper_mark_eV": -0.3}}, "states_at_the_fermi_level_per_eV_per_atom": 0.58, "mean_states_per_eV_per_atom_in_ranges_from_the_fermi_level": {"−1.5 to 0 eV": 0.47, "−0.3 to 0 eV": 0.54, "0 to 0.3 eV": 0.6, "0 to 1.5 eV": 0.49}, "shares_at_the_fermi_level_percent": {"Al 3p": 48, "Ca 3d": 33, "Au 5d": 4, "the rest": 15}, "states_at_the_fermi_level_per_eV_per_atom_of_its_element": {"Ca 3d": 0.51, "Au 5d": 0.1, "Al 3p": 0.74}}, "ground_state": {"method": "r²SCAN", "program": "our DFT code", "energy_above_hull_meV_per_atom": 71, "magnetic_order": "none"}, "notes_on_the_results": {"notes": ["Within 1.5 eV of the Fermi level the density of states, per eV and atom and averaged over about 0.1 eV, is highest (0.67) at +0.35 eV. Within 1.5 eV of the Fermi level it is lowest (0.33) at −1.35 eV."]}, "run_times": {"this_property": ["Our DFT code, r²SCAN single point with density of states, 2 runs (32 atoms, 90 k-points, 440-point k-mesh for the density of states): 2.7 to 3.0 min each on 16 vCPUs (Intel Xeon).", "Of these, the runs added for the analysis of the shells (methods run: r²SCAN) used 43 vCPU-minutes.", "Of these, the runs added for the analysis of the Fermi level (methods run: r²SCAN) used 49 vCPU-minutes.", "A calculation may also rest on runs that weren't added for it."]}}